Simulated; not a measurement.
{"material": "amorphous SiO₂/largely crystalline HfO₂ with an oxide layer of 50% Lu and 50% Nb, at 3.6×10¹⁴ cations/cm²", "family": "thinner and thicker dipole layers between amorphous silica and largely crystalline hafnia", "design": {"dopant": "Lu", "codopant": "Nb", "share": 50, "cations": 4}, "added_cations_1e14_per_cm2": {"Lu": 1.81, "Nb": 1.81}, "method": "Learned potentials made this structure. NEP89 quenched the two films, and PET-MAD relaxed them, and then, with every mass set to 25 u, melted the middle of the stack at 5000 K, held it at 3200 K for 4.5 ps, cooled it to 1400 K in 9 ps and then to 100 K, and relaxed it. r²SCAN at 500 eV (PAW, Γ point, dipole correction) then relaxed it for up to 12 steps, towards 0.12 eV/Å. Atoms tagged 0 stayed where the potentials put them, and those tagged 2 moved as one body. The undoped stacks' and crystalline oxides' values were calculated beforehand in the DFT code, with the same PAW files. A threshold shift is the vacuum step of a blank, which is the same stack with a layer of HfO₂, less this stack's. The blank's layer has as many cations as this one. What HSE06 adds to the blank is taken from a blank with eight. No cell was tested for whether bonds still join the silica to the hafnia.", "check_against_measurements": "At this dose the method failed its check. With La, Al and Y, mean shifts from the blank were 0.165 V off, where predicting no shift gives 0.166, though the three came out in the measured order. From the stack with no layer, which wasn't the check's zero, they were 0.05 V off. The measured values were interpolated or scaled from other doses, and the other elements and quantities are unchecked at this one. No measured shift was compared for Lu. No measured shift was compared for Nb.", "limits": "There is no silicon channel, gate metal or fixed charge, and the layer was put at the interface by hand. The potentials have no explicit long-range electrostatics. PET-MAD's energies favour large dipoles more than r²SCAN's do, so it probably exaggerates differences between layers. The slab's free faces can set its gap. The melt's height is fixed by an assumed volume for each oxide, which the added thickness mostly repeats.", "note": "This is one small glass. Its step scatters from glass to glass by 0.6 to 1.2 V, depending on the layer, so only the mean of many is a prediction. A state's shares are as the DFT code divides it among the atoms, and another division would give other shares.", "zero_of_the_shifts": "The blank only adds HfO₂ to HfO₂, which should shift nothing, yet its vacuum step lies 0.21 ± 0.05 V from that of the stack with no layer, for an unknown cause. So the zero of these shifts is unsure by about that much, and those from the blank were mostly more negative than the measured ones. This layer's mean shift is negative from the blank and positive from the stack with no layer, so the calculation doesn't show which way it moves a threshold.", "threshold_shift_of_all_cells_V": {"mean": -0.045, "standard_error": 0.076, "cells": 127, "mean_from_the_stack_with_no_layer": 0.175}, "r2SCAN": {"vacuum_step_hafnia_less_silica_eV": -0.074, "slab_gap_eV": 2.762, "highest_filled_state_shares": {"O": 0.95, "Si": 0.0, "Hf": 0.05, "Nb": 0.0, "Lu": 0.0}, "lowest_empty_state_shares": {"O": 0.34, "Si": 0.02, "Hf": 0.01, "Nb": 0.63, "Lu": 0.0}, "threshold_shift_V": -1.805, "largest_force_left_eV_per_angstrom": 0.116, "dopants": {"Lu": {"effective_coordination_number": 5.02, "oxygen_bond_angstrom": 2.185, "share_of_its_oxygens_on_Si": 0.58, "share_of_its_oxygens_on_Hf": 0.58}, "Nb": {"effective_coordination_number": 4.91, "oxygen_bond_angstrom": 1.951, "share_of_its_oxygens_on_Si": 0.36, "share_of_its_oxygens_on_Hf": 0.55}}, "Si_O_Si_bridges": 42, "oxygens_on_one_Si": 12, "O_O_bonds": 0}, "structure_from_the_learned_potentials": {"cell_angstrom": [10.5, 10.5, 28.0], "elements": "O Si Si O O Si Si O O Si O O O O O O Si Si O O O O O Si O O O O O Si O O Si Si Si O O O O O Si O Si O O Si O Si O O O O O O Si Si Si O Si O Si O O O O O Si Si Si O O O O O Hf O O O O O Hf O Hf O Hf O O O O Hf O O O O O Hf O Hf Hf O Hf O O Hf Hf O O O O Hf O O Hf O O Hf Hf O Hf Hf O Hf Hf O O O Hf O O O O Hf O Hf O O Hf Hf O O O O O O Nb Nb O O Lu O O Lu O O O O", "tags": "100010010110110111110011000011111010011100101100100110011100101100100111222212212121221211222221122221211212112212211212111111212112211222111111111111111111", "positions_angstrom": [[0.496, 3.368, 10.628], [0.858, 0.258, 6.584], [0.683, 7.931, 6.236], [0.767, 7.976, 7.866], [5.366, 2.672, 11.842], [5.648, 7.048, 6.49], [1.409, 3.101, 6.649], [4.862, 7.367, 12.755], [6.904, 7.275, 5.438], [4.004, 3.518, 11.671], [1.666, 10.379, 13.923], [8.52, 2.298, 8.111], [8.853, 7.741, 11.328], [4.356, 5.046, 11.932], [2.857, 6.079, 7.956], [3.247, 2.853, 12.962], [3.983, 7.189, 14.223], [8.245, 6.332, 10.822], [9.502, 10.251, 12.352], [0.164, 8.469, 14.938], [10.346, 3.455, 6.391], [1.143, 9.414, 5.702], [1.389, 2.377, 14.661], [1.24, 8.796, 13.812], [4.306, 6.373, 5.834], [8.108, 4.556, 6.89], [7.948, 8.412, 7.523], [8.141, 2.042, 5.638], [6.942, 9.847, 12.054], [7.58, 2.517, 9.459], [9.079, 5.116, 11.527], [2.102, 8.247, 9.728], [5.026, 6.397, 11.418], [8.178, 8.204, 5.902], [6.127, 10.446, 10.769], [1.36, 10.481, 8.107], [1.685, 6.778, 5.708], [3.165, 3.281, 10.311], [6.223, 9.369, 9.529], [1.398, 0.465, 16.581], [8.206, 0.493, 6.192], [6.148, 6.028, 7.639], [9.632, 3.593, 11.455], [6.993, 0.261, 7.287], [3.71, 5.724, 14.747], [2.025, 0.9, 15.129], [1.627, 2.932, 8.236], [8.802, 3.104, 6.715], [0.748, 8.391, 12.31], [5.395, 8.51, 7.22], [6.852, 3.969, 9.141], [8.505, 2.664, 10.779], [4.16, 6.824, 10.137], [9.749, 0.4, 6.706], [2.838, 5.842, 6.362], [1.752, 3.793, 9.688], [9.936, 8.974, 11.54], [9.15, 6.612, 17.048], [6.639, 9.308, 7.955], [1.596, 1.596, 6.016], [10.314, 2.888, 14.498], [2.412, 4.269, 6.076], [2.614, 7.98, 14.042], [6.635, 1.285, 9.945], [9.667, 7.594, 5.712], [8.064, 9.692, 5.197], [2.666, 6.726, 9.442], [0.899, 9.18, 8.957], [7.376, 5.182, 8.207], [8.308, 6.081, 9.209], [9.759, 2.917, 12.946], [1.762, 5.436, 9.966], [4.602, 6.576, 20.992], [4.272, 8.326, 22.803], [3.124, 10.076, 22.377], [7.081, 4.826, 22.756], [0.67, 1.272, 19.052], [9.525, 8.329, 22.8], [7.124, 10.08, 20.797], [8.447, 4.883, 18.83], [0.46, 1.326, 21.27], [1.275, 8.36, 18.909], [5.717, 4.825, 21.278], [6.042, 6.17, 17.142], [3.127, 3.076, 22.374], [1.829, 4.832, 22.753], [10.362, 4.366, 15.112], [7.13, 6.57, 20.795], [3.661, 1.098, 15.071], [7.603, 9.888, 18.604], [4.6, 3.076, 20.984], [4.598, 10.079, 20.992], [9.851, 6.58, 20.987], [1.827, 1.326, 22.743], [9.524, 4.832, 22.803], [5.188, 8.32, 17.23], [5.917, 8.298, 19.141], [8.38, 6.576, 22.38], [5.715, 1.328, 21.281], [9.522, 1.322, 22.798], [8.378, 3.077, 22.385], [6.644, 6.378, 11.242], [1.874, 3.08, 20.79], [9.947, 4.78, 17.345], [6.716, 8.41, 13.643], [7.13, 3.077, 20.798], [0.782, 3.084, 17.19], [9.85, 3.08, 20.994], [3.395, 3.598, 16.932], [9.883, 1.404, 17.319], [9.844, 10.076, 20.982], [7.083, 8.326, 22.748], [7.357, 3.07, 18.669], [1.874, 10.073, 20.79], [1.879, 6.576, 20.79], [2.1, 3.156, 18.681], [7.623, 6.769, 18.63], [4.269, 1.331, 22.802], [8.912, 8.276, 15.863], [3.126, 6.575, 22.378], [0.664, 4.849, 19.132], [4.829, 1.309, 17.458], [2.018, 6.482, 18.624], [5.837, 3.151, 17.223], [8.731, 3.106, 17.129], [3.228, 1.471, 18.699], [0.465, 4.83, 21.276], [1.302, 5.788, 16.878], [1.831, 8.328, 22.747], [9.471, 1.655, 15.123], [8.623, 8.325, 19.284], [8.378, 10.076, 22.379], [7.08, 1.33, 22.758], [2.015, 10.209, 18.556], [7.261, 8.274, 17.107], [4.271, 4.822, 22.797], [0.464, 8.33, 21.272], [5.712, 8.328, 21.278], [5.906, 4.697, 19.212], [3.294, 4.82, 19.079], [6.077, 10.341, 17.124], [5.903, 1.434, 19.148], [8.45, 1.283, 18.799], [7.969, 7.196, 14.324], [4.777, 4.902, 17.726], [4.588, 1.385, 13.146], [6.149, 1.431, 13.982], [4.684, 0.192, 11.595], [8.235, 0.84, 13.504], [7.713, 9.703, 14.704], [3.752, 6.809, 17.641], [2.144, 4.462, 15.455], [9.199, 10.001, 17.108], [3.684, 9.695, 17.603], [5.101, 8.121, 15.038], [10.251, 9.466, 10.005]]}, "structure_after_r2SCAN": {"cell_angstrom": [10.5, 10.5, 28.0], "elements": "O Si Si O O Si Si O O Si O O O O O O Si Si O O O O O Si O O O O O Si O O Si Si Si O O O O O Si O Si O O Si O Si O O O O O O Si Si Si O Si O Si O O O O O Si Si Si O O O O O Hf O O O O O Hf O Hf O Hf O O O O Hf O O O O O Hf O Hf Hf O Hf O O Hf Hf O O O O Hf O O Hf O O Hf Hf O Hf Hf O Hf Hf O O O Hf O O O O Hf O Hf O O Hf Hf O O O O O O Nb Nb O O Lu O O Lu O O O O", "tags": "100010010110110111110011000011111010011100101100100110011100101100100111222212212121221211222221122221211212112212211212111111212112211222111111111111111111", "positions_angstrom": [[0.467, 3.393, 10.525], [0.858, 0.258, 6.584], [0.683, 7.931, 6.236], [0.767, 7.976, 7.866], [5.418, 2.725, 11.667], [5.648, 7.048, 6.49], [1.409, 3.101, 6.649], [5.015, 7.452, 12.577], [6.904, 7.275, 5.438], [4.076, 3.598, 11.593], [1.74, 10.402, 13.694], [8.52, 2.298, 8.111], [8.888, 7.723, 11.246], [4.416, 5.134, 11.783], [2.857, 6.079, 7.956], [3.399, 3.011, 12.955], [4.152, 7.277, 14.043], [8.297, 6.322, 10.726], [9.598, 10.164, 12.381], [0.378, 8.459, 14.834], [10.346, 3.455, 6.391], [1.143, 9.414, 5.702], [1.485, 2.39, 14.428], [1.374, 8.804, 13.653], [4.306, 6.373, 5.834], [8.108, 4.556, 6.89], [7.948, 8.412, 7.523], [8.141, 2.042, 5.638], [7.058, 9.969, 11.921], [7.557, 2.514, 9.431], [9.066, 5.094, 11.458], [2.109, 8.273, 9.711], [5.101, 6.467, 11.266], [8.178, 8.204, 5.902], [6.129, 10.487, 10.7], [1.36, 10.481, 8.107], [1.685, 6.778, 5.708], [3.16, 3.3, 10.291], [6.214, 9.356, 9.514], [1.509, 0.515, 16.354], [8.206, 0.493, 6.192], [6.148, 6.028, 7.639], [9.619, 3.581, 11.365], [6.993, 0.261, 7.287], [3.903, 5.807, 14.567], [2.104, 0.919, 14.9], [1.627, 2.932, 8.236], [8.802, 3.104, 6.715], [0.82, 8.306, 12.198], [5.395, 8.51, 7.22], [6.852, 3.969, 9.141], [8.483, 2.611, 10.756], [4.2, 6.909, 10.019], [9.749, 0.4, 6.706], [2.838, 5.842, 6.362], [1.764, 3.825, 9.664], [9.99, 8.924, 11.502], [9.302, 6.695, 16.803], [6.639, 9.308, 7.955], [1.596, 1.596, 6.016], [10.424, 2.922, 14.345], [2.412, 4.269, 6.076], [2.794, 8.065, 13.824], [6.586, 1.292, 9.818], [9.667, 7.594, 5.712], [8.064, 9.692, 5.197], [2.676, 6.758, 9.425], [0.899, 9.18, 8.957], [7.376, 5.182, 8.207], [8.405, 6.056, 9.118], [9.794, 2.892, 12.823], [1.784, 5.468, 9.974], [4.755, 6.68, 20.714], [4.425, 8.43, 22.525], [3.276, 10.18, 22.099], [7.234, 4.93, 22.479], [0.834, 1.378, 18.799], [9.678, 8.433, 22.522], [7.276, 10.184, 20.519], [8.618, 4.972, 18.589], [0.612, 1.43, 20.992], [1.422, 8.454, 18.641], [5.869, 4.93, 21.0], [6.194, 6.264, 16.852], [3.279, 3.18, 22.096], [1.981, 4.936, 22.475], [10.502, 4.43, 14.857], [7.282, 6.674, 20.517], [3.743, 1.104, 14.848], [7.761, 9.978, 18.364], [4.752, 3.18, 20.706], [4.751, 10.183, 20.714], [10.004, 6.684, 20.709], [1.98, 1.43, 22.465], [9.677, 4.936, 22.525], [5.336, 8.441, 17.005], [6.069, 8.389, 18.886], [8.532, 6.681, 22.102], [5.867, 1.432, 21.004], [9.675, 1.426, 22.52], [8.531, 3.181, 22.107], [6.693, 6.375, 11.03], [2.027, 3.184, 20.513], [10.1, 4.871, 17.102], [6.871, 8.511, 13.485], [7.282, 3.181, 20.521], [0.934, 3.162, 16.921], [10.003, 3.184, 20.717], [3.558, 3.66, 16.651], [10.024, 1.487, 17.128], [9.997, 10.18, 20.704], [7.236, 8.43, 22.471], [7.507, 3.182, 18.405], [2.027, 10.178, 20.512], [2.031, 6.68, 20.512], [2.257, 3.254, 18.411], [7.769, 6.848, 18.382], [4.421, 1.435, 22.525], [9.07, 8.373, 15.67], [3.279, 6.679, 22.1], [0.832, 4.946, 18.854], [4.978, 1.418, 17.225], [2.17, 6.589, 18.338], [5.999, 3.255, 16.949], [8.883, 3.206, 16.882], [3.375, 1.573, 18.448], [0.618, 4.934, 20.998], [1.474, 5.859, 16.598], [1.984, 8.432, 22.469], [9.597, 1.688, 14.975], [8.779, 8.402, 19.022], [8.53, 10.18, 22.101], [7.233, 1.435, 22.48], [2.175, 10.3, 18.311], [7.41, 8.362, 16.869], [4.424, 4.926, 22.52], [0.616, 8.434, 20.994], [5.865, 8.432, 21.0], [6.07, 4.824, 18.921], [3.459, 4.925, 18.784], [6.229, 10.444, 16.896], [6.049, 1.563, 18.886], [8.593, 1.39, 18.573], [8.157, 7.312, 14.098], [4.926, 5.008, 17.438], [4.699, 1.476, 13.057], [6.266, 1.567, 13.861], [4.72, 0.221, 11.546], [8.329, 0.94, 13.352], [7.812, 9.808, 14.561], [3.902, 6.933, 17.38], [2.295, 4.512, 15.185], [9.358, 10.087, 16.899], [3.834, 9.811, 17.347], [5.252, 8.219, 14.841], [10.24, 9.481, 9.978]]}, "run_times": ["melt and quench of 2 cells with the learned potential PET-MAD, 64 runs (156 atoms): 2,317 to 8,830 s each on 4 vCPUs (AMD EPYC, Intel Xeon).", "r²SCAN relaxation, 128 runs (156 atoms): 82 to 700 s each on 16 vCPUs (AMD EPYC, Intel Xeon).", "HSE06 single point, 4 runs (156 atoms): 394 to 645 s each on 16 vCPUs (AMD EPYC, Intel Xeon)."]}